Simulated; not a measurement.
{"formula": "Sr2PtGa3Al4", "space_group": "P-4m2", "property": "optical response and colour of a metal", "method": {"name": "r²SCAN", "program": "dft", "known_error": "In our tests on 21 metals, its reflectance near 633 nm missed the measured one by 4 percentage points in the median, but by 19 to 28 in copper, TiN and AuAl₂, and in an earlier test by 38 in VN."}, "notes": ["The spectrum is that of independent particles, without local fields or spin–orbit coupling. The free electrons' damping isn't calculated, but taken as 0.1 eV. The transitions between bands are smeared by 0.1 eV, and their lifetimes, which would smooth peaks and dips, are left out.", "A reflectance is a flat surface's at normal incidence, and the colour is that of its mirror reflection in daylight. They and ε are means over polarisations. The film is free-standing and has that mean ε, and the sunlight is AM1.5G. The sphere is far smaller than the wavelength, and a value for a range is a mean over photon energy.", "The lowest plasmon is taken as the first energy at which ε₁ rises through zero with an ε₂ under 2, or under 5 if that zero is sharp. The strongest peak of energy loss can lie far higher. Over 8 eV ε₁ often grazes zero, so the plasmon can be many eV wide, and another zero could have counted. Its energy hasn't been tested against measurement."], "values": {"unscreened_plasma_energy_of_free_electrons_eV": 4.47, "least_unscreened_plasma_energy_over_polarisations_eV": 2.64, "polarisation_of_plasmon_and_onset": "across c", "lowest_plasmon_eV": 13.3, "interband_onset_eV": null, "reflectance_percent": {"450 nm": 57, "550 nm": 56, "633 nm": 53, "650 nm": 52}, "permittivity_at_633_nm": {"ε1": 7.4, "ε2": 24}, "interband_ε2": {"0.5 eV": 66, "0.75 eV": 38, "1 eV": 23, "1.25 eV": 15, "1.5 eV": 13, "2 eV": 25, "3 eV": 19, "5 eV": 5.8}, "colour_CIELAB": {"L*": 80, "a*": -1, "b*": -1, "C*": 2}, "sunlight_absorbed_by_an_opaque_piece_percent": 41, "daylight_through_a_10_nm_film_percent": 18, "width_of_hyperbolic_range_eV": 0.0, "absorption_of_a_small_sphere_in_water_um2_per_um3": {"400 to 700 nm": 12, "700 to 1350 nm": 6.7}, "mean_interband_ε2_from_800_to_2500_nm": 28}, "structure": {"cell": {"a": 4.332, "c": 10.99}, "sites": [["Sr", "2g", 0, 0.5, 0.2439], ["Pt", "1a", 0, 0, 0], ["Ga", "1b", 0.5, 0.5, 0], ["Ga", "2g", 0, 0.5, 0.6399], ["Al", "1c", 0.5, 0.5, 0.5], ["Al", "1d", 0, 0, 0.5], ["Al", "2g", 0, 0.5, 0.8786]], "relaxed_in": "r²SCAN", "starting_structure": "a calculated one from the Alexandria database"}, "ground_state": {"method": "r²SCAN", "program": "dft", "energy_above_hull_meV_per_atom": 95, "magnetic_order": "none"}, "notes_on_the_results": {"notes": ["The free electrons' plasma energy is 4.47 eV (5.1 across c and 2.6 along c). The plasmon is given for light polarised across c, where the crystal conducts best. That polarisation's ε₁ first rises through zero at 1.48 eV, but with an ε₂ of 10 that is too damped to count as a plasmon. The lowest zero that is sharp, or has little loss, is the plasmon at 13.30 eV.", "Up to 8 eV, the mean ε₂ of the transitions between bands has a local peak of 25 at 2.1 eV. For light polarised across c, the ε₂ of the transitions between bands is already over 1 at 0.3 eV, the lowest energy that is looked at, so no onset is given. A clear window, in which it stays under 1 just above the plasmon, is looked for only where the plasmon lies under 5 eV.", "At 633 nm, depending on the polarisation, it reflects 52% across c and 55% along c, a contrast of 2 points by the unrounded values.", "Between 0.5 and 5 eV, a small sphere of it in water absorbs with its most prominent peak at 1.44 eV, where its cross-section for each volume is 12 μm² per μm³ and ε is −2.6 + 10i for the polarisation that absorbs most. By 5 eV that cross-section has risen further, to 93. The sphere's plasmon needs ε₁ near −3.5 and a small ε₂.", "From 0.91 eV to 1.48 eV, ε₁ is negative for one polarisation and positive for another, and that is the widest of several such stretches. But to count as hyperbolic it has to be larger in size than ε₂ in both, and no such range is 0.05 eV wide. Within that stretch it comes nearest at 1.39 eV, where ε is −5.6 + 11i across c and 9.8 + 19i along c."]}, "run_times": {"this_property": ["r²SCAN single point with independent-particle optics (10 atoms, 294 k-points, 147-point k-mesh for the optics, 121 bands, k·p interpolation between the k-points): 87 s on 4 vCPUs (Intel Xeon)."]}}